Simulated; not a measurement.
{"material": "amorphous Al₅₁Ca₄₉ oxide", "nominal_atomic_percent": {"Al": 22.62, "Ca": 21.73, "O": 55.65}, "how_its_cells_were_made": "The learned potential PET-MAD-S 1.6 cooled 6 melts of about 97 atoms (starting temperature 3200 to 3800 K) at 71 to 83 K/ps, with its pressure corrected to DFT's, to 45% of their starting temperature, and then to 300 K in a few ps. VASP, in r²SCAN+rVV10 without spin, then relaxed each glass's atoms and volume at 0 K. Springs kept the hot anions from pairing. So fast a quench leaves more disorder than a real glass has, and the composition may really crystallise or unmix.", "cell": "Number 2 of 6. One cell's values scatter about the glass's.", "atoms_in_the_cell": {"Al": 22, "Ca": 21, "O": 54}, "structure": {"method": "A learned potential's quench, last relaxed in r²SCAN+rVV10 by our DFT code.", "cubic_cell_side_angstrom": 10.992, "positions_angstrom": {"Al": [[2.23, 9.6, 1.3], [2.37, 2.09, 2.96], [8.44, 3.45, 4.27], [2.65, 10.51, 9.26], [7.77, 6.6, 4.89], [0.18, 1.69, 4.88], [9.93, 6.39, 10.31], [1.34, 8.13, 4.27], [2.02, 8.0, 7.37], [1.34, 5.26, 3.1], [1.66, 2.31, 7.93], [5.82, 10.17, 8.86], [4.06, 9.36, 3.21], [7.72, 10.51, 2.87], [6.51, 7.71, 2.24], [1.15, 5.44, 8.51], [9.81, 4.44, 1.81], [6.74, 3.14, 9.23], [1.82, 6.76, 0.28], [8.41, 0.47, 9.05], [4.64, 1.52, 8.0], [10.75, 10.5, 3.27]], "Ca": [[9.78, 3.06, 9.71], [0.47, 1.09, 0.73], [10.19, 9.18, 6.29], [2.94, 3.52, 5.47], [5.58, 1.02, 4.19], [1.85, 3.73, 0.08], [7.51, 8.72, 10.64], [8.26, 1.7, 1.14], [4.12, 5.03, 7.9], [6.25, 4.05, 6.13], [6.21, 9.33, 6.04], [4.74, 0.86, 0.54], [4.19, 7.09, 5.21], [7.03, 5.04, 1.12], [4.39, 7.74, 9.87], [9.72, 7.54, 2.27], [2.68, 0.03, 5.71], [7.59, 6.81, 7.86], [10.91, 9.45, 10.11], [10.53, 5.56, 5.57], [8.45, 0.97, 6.02]], "O": [[10.56, 5.43, 3.06], [1.76, 8.83, 5.82], [2.32, 5.79, 9.82], [6.44, 4.7, 8.38], [9.04, 7.63, 9.51], [4.38, 5.09, 5.67], [8.39, 3.65, 2.53], [7.73, 8.98, 1.94], [0.46, 9.92, 1.66], [6.42, 7.1, 5.86], [2.91, 0.95, 8.17], [1.28, 1.87, 6.26], [7.99, 2.1, 8.37], [7.39, 10.45, 4.59], [4.53, 2.76, 6.87], [7.0, 10.85, 9.95], [4.3, 10.11, 9.71], [9.1, 7.28, 5.85], [8.89, 10.45, 7.71], [10.44, 0.1, 5.08], [3.61, 7.33, 7.61], [3.49, 1.68, 4.21], [1.61, 6.39, 4.43], [5.22, 2.22, 9.51], [10.73, 8.75, 3.91], [8.21, 4.92, 5.21], [1.61, 9.33, 8.46], [0.89, 2.33, 9.46], [6.27, 8.5, 8.65], [1.96, 4.08, 7.67], [6.53, 0.63, 2.12], [7.6, 6.62, 3.12], [4.42, 9.99, 4.81], [10.59, 5.12, 9.28], [2.77, 8.17, 0.36], [7.16, 2.44, 4.86], [9.95, 2.9, 4.98], [7.54, 3.36, 10.76], [1.96, 5.54, 1.51], [9.13, 5.69, 0.73], [9.29, 0.23, 2.55], [9.6, 0.64, 10.34], [5.56, 0.12, 7.41], [2.78, 2.14, 1.27], [0.17, 7.34, 0.15], [3.77, 10.39, 1.84], [1.72, 3.64, 3.57], [0.93, 1.06, 3.34], [5.13, 8.0, 3.19], [6.16, 7.11, 0.6], [2.41, 8.75, 3.08], [0.8, 6.72, 7.38], [10.65, 3.25, 0.89], [1.86, 10.67, 10.76]]}}, "density": {"method": "The volume that VASP's r²SCAN+rVV10 gave after the learned potential's quench.", "known_error": "It was 4% from the measured density (root mean square) in 45 oxide glasses and dense films.", "g_per_cm3": 2.87}, "thermal_conductivity": {"method": "Calculated by the harmonic theory of Allen and Feldman, in r²SCAN+rVV10 without spin, by our plane-wave PAW DFT code. That relaxed the cell's atoms again at its volume, to 0.003 eV/Å, and found its force constants by perturbation theory, at 500 eV and Γ. They were interpolated to 4×4×4 wavevectors, with the long-ranged forces of the Born charges. A mode's diffusivity sums its couplings to the others by the heat flux, and we gave that sum's delta function a Gaussian's standard deviation of 1.2 meV, which is four spacings of the lower half of the modes. The modes have Bose–Einstein statistics, and the structure is frozen at every temperature. Anharmonicity, the long free paths of sound waves, any electrons' heat and a film's interfaces are left out.", "known_error": "It usually reads low, and it failed its check on films. For about 55 bulk oxide glasses at room temperature, it gave a median 0.8 of the measured value, and 0.65 to 1.1 for eight in ten. About a quarter of those were measured as diffusivities, which we multiplied by our own heat capacities. For 19 oxide and nitride films the median was 0.8 too, but that range was 0.5 to 1.6, and it predicted the changes between one laboratory's films no better than assuming none. In–Zn and In–Ga–Zn oxides read 0.45 to 0.75, and no oxide of Hf or Zr could be checked. Other temperatures are nearly unchecked, and the cold values can be much lower still, as Si₃N₄'s was at 100 K.", "at_300_k_w_per_m_k": 1.02, "along_x_y_and_z_at_300_k_w_per_m_k": [0.989, 1.05, 1.02], "by_temperature_w_per_m_k": {"100 K": 0.509, "150 K": 0.721, "200 K": 0.86, "250 K": 0.953, "300 K": 1.02, "400 K": 1.1, "500 K": 1.14, "600 K": 1.17}}, "dielectric_response": {"method": "Perturbation theory in r²SCAN+rVV10 by our DFT code, on a shifted 2×2×2 mesh, with the ions' part from the harmonic modes at Γ. One soft mode can dominate that part in a cell.", "known_error": "These weren't themselves checked against measurements. In 356 oxide cells both constants were a median 2% above those of a method in VASP, whose static constant erred by about 25% against measured oxides. That one was 1.6 to 1.8 times too high for five of nine films with much La or Zr, and only 0.4 to 0.6 of the four highest measured constants, those of Nb₂O₅, SrTa₂O₆, LaLuO₃ and a bismuth borate.", "electronic_dielectric_constant": 2.87, "static_dielectric_constant": 10.2, "mean_born_charges_e": {"Al": 2.49, "Ca": 2.3, "O": -1.91}}, "run_times": ["r²SCAN+rVV10 relaxation, perturbation theory with a field and Allen–Feldman sums in our DFT code (97 atoms): 365 s on 16 vCPUs (AMD EPYC)."]}